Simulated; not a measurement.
{"formula": "Tl2PdBr2Cl2", "space_group": "Cmmm", "property": "Bader charges", "method": {"name": "r²SCAN+rVV10, with Bader's analysis of the density", "program": "our DFT code", "known_error": "In our tests on over 100 crystals, our DFT code's and VASP's mean charges of an element differed by 0.01 e in the median, and by about 0.3 e at most, in perchlorates, where our DFT code's match a calculation with all the electrons."}, "notes": ["A Bader charge is not an oxidation state: in a salt it's usually smaller, and in an alloy it also counts how the atoms share the space.", "Our own script averages the atoms' charges, and gives any maximum of the density on a bond between two like atoms of a non-metal or metalloid to those atoms.", "The values leave out spin–orbit coupling."], "caution": "The crystal's structure or ground state is in some doubt; see the notes after the results.", "structure": {"cell": {"a": 9.731, "b": 10.631, "c": 4.213}, "sites": [["Tl", "4e", 0.25, 0.25, 0], ["Pd", "2c", 0.5, 0, 0.5], ["Br", "4h", 0.2475, 0, 0.5], ["Cl", "4j", 0, 0.2825, 0.5]], "relaxed_in": "r²SCAN+rVV10", "starting_structure": "a calculated one, made by putting other elements into a structure from the Materials Project or the Crystallography Open Database and relaxing it with the learned potential PET-OMat"}, "values": {"mean_charges_e": {"Tl": 0.73, "Pd": 0.55, "Br": -0.45, "Cl": -0.55}, "mean_basin_volumes_Å3": {"Tl": 30.2, "Pd": 21.9, "Br": 34.4, "Cl": 28.0}}, "ground_state": {"method": "r²SCAN+rVV10", "program": "our DFT code", "energy_above_hull_meV_per_atom": 10, "magnetic_order": "none"}, "notes_on_the_results": {"notes": ["The basins leave out 5% of the cell, where the density is under 0.001 electrons per bohr³.", "The remaining notes are on the crystal's structure and ground state.", "In our tests on compounds of Rh, Ir, Pd, Pt or Au with oxygen or a halogen, so narrow a gap in r²SCAN+rVV10 was typically 45 to 65% narrower than HSE06's, which may itself be too wide."]}, "run_times": {"this_property": ["Our DFT code, r²SCAN+rVV10 single point with Bader charges (7 atoms, 168 k-points): 12 s on 4 vCPUs (AMD EPYC)."]}}